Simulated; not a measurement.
{"formula": "SbSI", "space_group": "Pnma", "property": "infrared spectrum", "method": {"name": "r²SCAN+rVV10, from the harmonic vibrations at Γ and the Born charges, with the response to a field in r²SCAN", "program": "dft", "known_error": "In our tests of r²SCAN on 200 measured infrared and Raman lines of 41 crystals, half of the frequencies were within 1.6% and nine in ten within 7%, soft ones worst, but no intensity was compared with a measurement."}, "notes": ["By symmetry, the optical modes are 6Ag + 3B1g + 6B2g + 3B3g, seen in Raman spectra alone; 5B1u + 2B2u + 5B3u, seen in infrared spectra alone; and 3Au, seen in neither.", "Only a few kinds of bond are examined in naming a mode's motion, so it may also stretch others.", "The lines are at their harmonic, transverse frequencies. Stability away from Γ wasn't calculated. Intensities are areas, averaged over directions and for a mole of the formula as it's written. A relative one has the largest as 100, and is null where symmetry forbids the line. Brackets give the direction of the field that is absorbed. Only the main shares of the kinetic energy are given.", "The values leave out spin–orbit coupling.", "The remaining notes are on the crystal's structure and ground state.", "The gap in r²SCAN+rVV10 is typically 20 to 30% too narrow, by our tests.", "With spin–orbit coupling a gap in r²SCAN+rVV10 is usually too narrow, so it needn't be nearer the real one than the gap without."], "caution": "The crystal's structure or ground state is in some doubt; see the notes after the results.", "values": {"infrared_active_lines": 12, "strongest_line_cm-1": 30, "its_intensity_km_per_mol": 522, "total_intensity_km_per_mol": 1284, "highest_polar_longitudinal_frequency_cm-1": 330, "lines": [{"frequency_cm-1": 25, "symmetry": "Au", "relative_intensity": null, "raman_active": false, "kinetic_energy": "Sb 91%"}, {"frequency_cm-1": 29, "symmetry": "B3u (∥ a)", "relative_intensity": 0, "raman_active": false, "kinetic_energy": "I 51%, Sb 39%"}, {"frequency_cm-1": 30, "symmetry": "B2u (∥ b)", "relative_intensity": 100, "raman_active": false, "kinetic_energy": "Sb 55%, I 44%"}, {"frequency_cm-1": 38, "symmetry": "B1g", "relative_intensity": null, "raman_active": true, "kinetic_energy": "Sb 100%"}, {"frequency_cm-1": 39, "symmetry": "Ag", "relative_intensity": null, "raman_active": true, "kinetic_energy": "I 70%, Sb 25%"}, {"frequency_cm-1": 47, "symmetry": "B3g", "relative_intensity": null, "raman_active": true, "kinetic_energy": "Sb 98%"}, {"frequency_cm-1": 50, "symmetry": "B2g", "relative_intensity": null, "raman_active": true, "kinetic_energy": "I 79%, Sb 17%"}, {"frequency_cm-1": 53, "symmetry": "Au", "relative_intensity": null, "raman_active": false, "kinetic_energy": "I 89%"}, {"frequency_cm-1": 54, "symmetry": "B1u (∥ c)", "relative_intensity": 4, "raman_active": false, "kinetic_energy": "Sb 71%, S 15%"}, {"frequency_cm-1": 62, "symmetry": "B1u (∥ c)", "relative_intensity": 0, "raman_active": false, "kinetic_energy": "I 93%"}, {"frequency_cm-1": 70, "symmetry": "B2g", "relative_intensity": null, "raman_active": true, "kinetic_energy": "I 68%, Sb 30%"}, {"frequency_cm-1": 72, "symmetry": "Ag", "relative_intensity": null, "raman_active": true, "kinetic_energy": "I 66%, Sb 32%"}, {"frequency_cm-1": 76, "symmetry": "B1g", "relative_intensity": null, "raman_active": true, "kinetic_energy": "I 99%"}, {"frequency_cm-1": 78, "symmetry": "B3u (∥ a)", "relative_intensity": 2, "raman_active": false, "kinetic_energy": "I 52%, Sb 39%"}, {"frequency_cm-1": 80, "symmetry": "B3g", "relative_intensity": null, "raman_active": true, "kinetic_energy": "I 98%"}, {"frequency_cm-1": 110, "symmetry": "Ag", "relative_intensity": null, "raman_active": true, "kinetic_energy": "I 49%, Sb 47%"}, {"frequency_cm-1": 114, "symmetry": "B1u (∥ c)", "relative_intensity": 15, "raman_active": false, "kinetic_energy": "I 47%, Sb 43%"}, {"frequency_cm-1": 117, "symmetry": "B3u (∥ a)", "relative_intensity": 2, "raman_active": false, "kinetic_energy": "I 51%, Sb 39%"}, {"frequency_cm-1": 121, "symmetry": "B2g", "relative_intensity": null, "raman_active": true, "kinetic_energy": "Sb 62%, I 32%"}, {"frequency_cm-1": 140, "symmetry": "Ag", "relative_intensity": null, "raman_active": true, "kinetic_energy": "Sb 76%"}, {"frequency_cm-1": 151, "symmetry": "B2g", "relative_intensity": null, "raman_active": true, "kinetic_energy": "Sb 66%, I 21%"}, {"frequency_cm-1": 175, "symmetry": "B2u (∥ b)", "relative_intensity": 76, "raman_active": false, "kinetic_energy": "S 87%", "motion": "stretches Sb–S"}, {"frequency_cm-1": 176, "symmetry": "Au", "relative_intensity": null, "raman_active": false, "kinetic_energy": "S 91%", "motion": "stretches Sb–S"}, {"frequency_cm-1": 219, "symmetry": "B1g", "relative_intensity": null, "raman_active": true, "kinetic_energy": "S 99%", "motion": "stretches Sb–S"}, {"frequency_cm-1": 222, "symmetry": "B3g", "relative_intensity": null, "raman_active": true, "kinetic_energy": "S 99%", "motion": "stretches Sb–S"}, {"frequency_cm-1": 236, "symmetry": "Ag", "relative_intensity": null, "raman_active": true, "kinetic_energy": "S 89%", "motion": "stretches Sb–S"}, {"frequency_cm-1": 242, "symmetry": "B1u (∥ c)", "relative_intensity": 20, "raman_active": false, "kinetic_energy": "S 83%, Sb 17%", "motion": "stretches Sb–S"}, {"frequency_cm-1": 243, "symmetry": "B2g", "relative_intensity": null, "raman_active": true, "kinetic_energy": "S 84%, Sb 15%", "motion": "stretches Sb–S"}, {"frequency_cm-1": 250, "symmetry": "B3u (∥ a)", "relative_intensity": 2, "raman_active": false, "kinetic_energy": "S 81%, Sb 19%", "motion": "stretches Sb–S"}, {"frequency_cm-1": 316, "symmetry": "B1u (∥ c)", "relative_intensity": 16, "raman_active": false, "kinetic_energy": "S 80%, Sb 19%", "motion": "stretches Sb–S"}, {"frequency_cm-1": 321, "symmetry": "Ag", "relative_intensity": null, "raman_active": true, "kinetic_energy": "S 91%", "motion": "stretches Sb–S"}, {"frequency_cm-1": 324, "symmetry": "B3u (∥ a)", "relative_intensity": 9, "raman_active": false, "kinetic_energy": "S 80%, Sb 20%", "motion": "stretches Sb–S"}, {"frequency_cm-1": 325, "symmetry": "B2g", "relative_intensity": null, "raman_active": true, "kinetic_energy": "S 90%", "motion": "stretches Sb–S"}]}, "structure": {"cell": {"a": 8.635, "b": 4.087, "c": 10.226}, "sites": [["Sb", "4c", 0.1172, 0.25, 0.1241], ["S", "4c", 0.3458, 0.25, 0.455], ["I", "4c", 0.0094, 0.25, 0.673]], "relaxed_in": "r²SCAN+rVV10", "starting_structure": "a calculated one from the Materials Project"}, "ground_state": {"method": "r²SCAN+rVV10", "program": "dft", "energy_above_hull_meV_per_atom": 0, "magnetic_order": "none"}, "notes_on_the_results": {"notes": ["The Born charges, as means over directions and each element's atoms, are 4.28 for Sb, −2.21 for S and −2.06 for I. A line's dipole needn't follow from the mean Born charges, since their principal values run from 1.97 to 6.96 for Sb, from −3.88 to −0.71 for S and from −3.08 to −0.63 for I.", "The remaining notes are on the crystal's structure and ground state.", "The crystal's relaxation began in space group Pna2_1 with 12 atoms in the primitive cell, and ended within 0.03 Å of the higher symmetry of space group Pnma.", "Only estimates put some other structures of this formula higher, so one may still be lower. They rest on stored DFT results in the DFT code's r²SCAN, shifted by a fit to the scale of the DFT code's r²SCAN+rVV10. Only the shift depends on structures that a learned potential relaxed."]}, "run_times": {"this_property": ["r²SCAN+rVV10 finite-difference Γ-point phonons with their ground state (12 atoms, 40 k-points): 81 s on 16 vCPUs (Intel Xeon).", "r²SCAN DFPT permittivity and Born charges with their ground state (12 atoms, 40 k-points, further k-points of its own for the field's response): 52 s on 16 vCPUs (Intel Xeon).", "Together these used 35 vCPU-minutes."]}}